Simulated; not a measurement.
{"formula": "PdAuIn4", "space_group": "P4/mmm", "property": "plasma frequency and Fermi velocity", "method": {"name": "r²SCAN", "program": "The DFT code and BoltzTraP2 26.3.1", "known_error": "In our tests on 28 metals, its plasma frequencies missed the measured ones by 13% in the median and were mostly too high, most of all in the magnets Fe and FeSn, at 1.7 and 2.6 times the measured."}, "notes": ["BoltzTraP2 interpolated the bands from 913 irreducible k-points. The sums over the Fermi surface are at 300 K, without spin–orbit coupling. The plasma frequency is Drude's, unscreened. All electrons are taken to have one mean free path λ, which isn't calculated. Correlations that make electrons heavier are left out."], "values": {"plasma_frequency_eV": 7.42, "rms_fermi_velocity_1e5_m_per_s": 12.2, "resistivity_times_mean_free_path_1e-16_ohm_m2": 11.2, "lowest_plasma_frequency_eV": 7.12, "highest_plasma_frequency_eV": 7.56, "resistivity_times_mean_free_path_along_best_axis_1e-16_ohm_m2": 10.7, "resistivity_times_mean_free_path_along_worst_axis_1e-16_ohm_m2": 12.2}, "structure": {"cell": {"a": 4.568, "c": 6.511}, "sites": [["Pd", "1a", 0, 0, 0], ["Au", "1d", 0.5, 0.5, 0.5], ["In", "4i", 0, 0.5, 0.2414]], "relaxed_in": "r²SCAN", "starting_structure": "a calculated one from the Alexandria database"}, "ground_state": {"method": "r²SCAN", "program": "dft", "energy_above_hull_meV_per_atom": 3, "magnetic_order": "none"}, "notes_on_the_results": {"notes": ["The plasma frequency is 7.56 eV in the ab plane and 7.12 along c, with a root mean square of 7.42. On their own k-mesh, these sums have 0.32 states per eV and atom at the Fermi level.", "The resistivity times λ is 10.7 × 10⁻¹⁶ Ω m² in the ab plane and 12.2 along c, with a harmonic mean of 11.2."]}, "run_times": {"this_property": ["r²SCAN single point with band energies, 2 runs (6 atoms, 360 k-points): 16 s (bands at 60 k-points) and 22 s (bands at 144 k-points) on 4 vCPUs (AMD EPYC).", "r²SCAN single point with band energies, 5 runs (6 atoms, 360 k-points): from 9 s (bands at 356 k-points) to 22 s (bands at 913 k-points) on 16 vCPUs (AMD EPYC), summing to 64 s.", "BoltzTraP2, band interpolation and Boltzmann transport, 4 runs (6 atoms): from 11 s (6 bands, 60 irreducible k-points) to 15 s (8 bands, 913 irreducible k-points) on 4 vCPUs (AMD EPYC), summing to 50 s.", "Together these used 23 vCPU-minutes."]}}